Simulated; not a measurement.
{"material": "amorphous SiO₂/largely crystalline HfO₂ with an oxide layer of 75% Lu and 25% Ca", "family": "dipole layers between amorphous silica and largely crystalline hafnia", "design": {"dopant": "Ca", "codopant": "Lu", "share": 75}, "added_cations_1e14_per_cm2": {"Ca": 1.81, "Lu": 5.44}, "method": "Learned potentials made this structure. NEP89 quenched the two films, and PET-MAD relaxed them, and then, with every mass set to 25 u, melted the middle of the stack at 5000 K, held it at 3200 K for 4.5 ps, cooled it to 1400 K in 9 ps and then to 100 K, and relaxed it. r²SCAN at 500 eV (PAW, Γ point, dipole correction) then relaxed it for up to 12 steps, towards 0.12 eV/Å. Atoms tagged 0 stayed where the potentials put them, and those tagged 2 moved as one body. The undoped stacks' and crystalline oxides' values were calculated beforehand in the DFT code, with the same PAW files. A threshold shift is the vacuum step of a blank, which is the same stack with a layer of HfO₂, less this stack's.", "check_against_measurements": "This method missed its check: for six elements, differences between mean shifts were 0.32 V off, where 0.25 was allowed and predicting no change gives 0.44. That supports a large change's direction, and not its size. The other quantities are unchecked. No measured shift was compared for Ca. No measured shift was compared for Lu.", "limits": "There is no silicon channel, gate metal or fixed charge, and the layer was put at the interface by hand. The potentials have no explicit long-range electrostatics. PET-MAD's energies favour large dipoles more than r²SCAN's do, so it probably exaggerates differences between layers. The slab's free faces can set its gap. The melt's height is fixed by an assumed volume for each oxide, which the added thickness mostly repeats.", "note": "This is one small glass. Its step scatters from glass to glass by 0.6 to 1.2 V, depending on the layer, so only the mean of many is a prediction. A state's shares are as the DFT code divides it among the atoms, and another division would give other shares.", "zero_of_the_shifts": "The blank only adds HfO₂ to HfO₂, which should shift nothing, yet its vacuum step lies 0.26 ± 0.05 V from that of the stack with no layer, for an unknown cause. So the zero of these shifts is unsure by about that much, and those from the blank were mostly more negative than the measured ones.", "threshold_shift_of_all_cells_V": {"mean": -0.442, "standard_error": 0.078, "cells": 128, "mean_from_the_stack_with_no_layer": -0.178}, "r2SCAN": {"vacuum_step_hafnia_less_silica_eV": -1.154, "slab_gap_eV": 4.107, "highest_filled_state_shares": {"Si": 0.0, "O": 0.8, "Hf": 0.01, "Lu": 0.19, "Ca": 0.0}, "lowest_empty_state_shares": {"Si": 0.02, "O": 0.51, "Hf": 0.27, "Lu": 0.15, "Ca": 0.05}, "threshold_shift_V": -0.372, "largest_force_left_eV_per_angstrom": 0.093, "dopants": {"Ca": {"effective_coordination_number": 4.42, "oxygen_bond_angstrom": 2.345, "share_of_its_oxygens_on_Si": 0.38, "share_of_its_oxygens_on_Hf": 0.62}, "Lu": {"effective_coordination_number": 4.85, "oxygen_bond_angstrom": 2.182, "share_of_its_oxygens_on_Si": 0.29, "share_of_its_oxygens_on_Hf": 0.57}}, "Si_O_Si_bridges": 45, "oxygens_on_one_Si": 6, "O_O_bonds": 0}, "structure_from_the_learned_potentials": {"cell_angstrom": [10.5, 10.5, 29.0], "elements": "Si Si O O Si O Si O Si Si O O O O O O Si O O Si O O Si O O O O O Si O O O O Si O O Si Si O O Si O Si Si O O Si Si O O O O O O Si O O O O O O O Si O O Si O Si Si O O Si O O O Hf Hf O Hf Hf O Hf Hf O O O O O O Hf O O O O O O O O O Hf Hf O O O Hf Hf O O O Hf O O O O Hf O Hf O O Hf Hf O Hf Hf Hf Hf O O O O O Hf O Hf O O O O O Hf O O O Hf Lu Lu O Lu Lu Lu O O Ca O O Ca O Lu O O O O O", "tags": "1010111100011110001000011011000000011001111000111010100111000110000100011122122211121221221112212221211211121222212111221211212111222211212111221111111111111111111", "positions_angstrom": [[0.226, 7.929, 13.46], [3.743, 7.962, 6.287], [10.39, 9.485, 12.866], [6.683, 7.696, 8.182], [9.123, 5.401, 13.152], [0.815, 10.343, 9.449], [6.21, 9.415, 12.161], [2.716, 5.638, 9.341], [7.82, 4.75, 7.34], [2.595, 2.684, 7.617], [5.491, 1.182, 6.454], [0.029, 2.113, 13.741], [5.079, 5.388, 12.691], [5.436, 0.097, 12.961], [6.039, 9.746, 10.553], [7.615, 5.301, 8.859], [2.109, 6.927, 8.597], [10.08, 1.79, 8.453], [6.273, 6.655, 10.63], [6.416, 6.373, 9.067], [4.412, 10.348, 8.416], [3.906, 3.559, 7.936], [4.159, 0.345, 6.879], [7.765, 9.383, 12.567], [5.744, 7.936, 12.759], [9.396, 4.462, 7.177], [4.994, 2.729, 12.648], [4.288, 1.066, 10.775], [6.806, 7.455, 6.57], [1.114, 6.364, 7.465], [6.284, 1.548, 8.95], [2.072, 2.208, 9.053], [2.573, 7.153, 5.435], [4.028, 4.717, 9.057], [5.128, 5.672, 8.404], [2.779, 4.084, 12.837], [10.49, 8.911, 9.423], [6.64, 1.864, 7.384], [7.368, 5.939, 6.315], [1.796, 7.764, 13.591], [9.908, 2.383, 12.268], [10.047, 6.664, 12.645], [9.131, 9.968, 11.951], [9.496, 8.738, 6.642], [3.752, 9.564, 5.987], [1.523, 3.654, 6.943], [4.373, 1.228, 12.402], [0.723, 1.477, 9.552], [4.383, 4.134, 10.52], [0.493, 5.216, 5.247], [7.591, 5.938, 12.881], [6.892, 3.44, 7.107], [10.005, 8.166, 14.896], [9.544, 8.254, 8.204], [1.056, 6.641, 5.873], [1.206, 7.832, 9.613], [9.36, 9.189, 10.546], [0.422, 2.181, 10.992], [3.296, 7.754, 7.852], [2.926, 1.389, 6.726], [8.011, 1.134, 6.987], [9.322, 3.94, 12.359], [4.218, 4.106, 12.15], [10.473, 7.84, 5.69], [5.292, 7.533, 5.955], [9.605, 1.288, 6.959], [10.063, 10.273, 6.577], [5.286, 0.429, 9.665], [0.107, 3.94, 6.239], [7.954, 8.522, 6.1], [10.096, 2.412, 5.851], [6.203, 6.441, 12.222], [3.012, 1.021, 13.212], [8.562, 9.221, 19.793], [1.948, 3.947, 21.936], [8.668, 0.446, 23.318], [6.974, 2.147, 18.271], [4.666, 7.452, 21.742], [3.421, 0.448, 23.327], [6.082, 2.198, 22.217], [8.219, 3.846, 17.979], [1.8, 9.313, 18.252], [1.707, 2.237, 18.097], [9.919, 3.95, 21.732], [4.437, 9.114, 15.55], [9.918, 0.449, 21.735], [4.717, 2.202, 23.694], [5.81, 9.167, 20.063], [4.667, 0.452, 21.74], [0.835, 5.698, 22.217], [5.619, 4.056, 18.185], [8.546, 5.586, 19.898], [3.23, 2.213, 19.715], [9.916, 7.45, 21.732], [1.947, 7.45, 21.937], [8.18, 7.344, 18.273], [9.965, 2.201, 23.692], [7.525, 9.199, 23.741], [7.524, 5.694, 23.746], [7.125, 9.203, 18.312], [6.082, 9.198, 22.219], [5.65, 7.498, 18.029], [8.503, 2.187, 19.863], [2.274, 2.199, 23.753], [9.673, 7.411, 19.655], [9.608, 0.482, 19.614], [3.28, 9.255, 19.733], [2.276, 9.199, 23.752], [0.578, 9.059, 19.987], [3.42, 7.448, 23.329], [7.197, 0.448, 21.926], [4.667, 3.956, 21.742], [1.947, 0.448, 21.939], [3.068, 0.54, 17.846], [0.834, 2.198, 22.221], [5.772, 2.166, 19.998], [7.037, 5.622, 18.467], [7.028, 5.779, 16.39], [9.966, 9.195, 23.692], [8.671, 7.445, 23.318], [9.619, 3.875, 19.622], [7.524, 2.196, 23.74], [4.367, 0.478, 19.622], [4.376, 7.499, 19.603], [0.833, 9.198, 22.22], [1.758, 5.711, 18.458], [7.197, 3.948, 21.927], [1.61, 9.284, 16.288], [0.472, 0.441, 18.147], [0.982, 2.155, 16.184], [7.194, 7.446, 21.934], [3.42, 3.948, 23.328], [9.966, 5.696, 23.689], [8.67, 3.946, 23.316], [0.584, 5.729, 20.096], [0.571, 2.266, 19.954], [4.717, 5.699, 23.704], [8.212, 0.509, 18.002], [2.274, 5.699, 23.748], [4.271, 3.953, 19.673], [6.261, 2.25, 16.374], [5.766, 5.771, 20.089], [4.719, 9.201, 23.698], [6.08, 5.696, 22.225], [4.633, 0.686, 16.14], [2.132, 2.619, 14.197], [0.219, 7.132, 17.866], [2.804, 7.81, 15.389], [4.885, 4.123, 16.176], [8.975, 7.03, 16.252], [8.911, 1.091, 11.974], [3.677, 2.516, 15.633], [9.61, 3.447, 16.059], [2.824, 7.427, 17.989], [0.388, 4.09, 17.996], [0.11, 0.002, 15.3], [3.24, 5.73, 19.878], [5.788, 7.488, 15.816], [7.484, 8.719, 16.32], [9.38, 5.247, 14.758], [4.138, 6.088, 15.671], [5.663, 0.299, 18.054], [2.957, 4.065, 17.927]]}, "structure_after_r2SCAN": {"cell_angstrom": [10.5, 10.5, 29.0], "elements": "Si Si O O Si O Si O Si Si O O O O O O Si O O Si O O Si O O O O O Si O O O O Si O O Si Si O O Si O Si Si O O Si Si O O O O O O Si O O O O O O O Si O O Si O Si Si O O Si O O O Hf Hf O Hf Hf O Hf Hf O O O O O O Hf O O O O O O O O O Hf Hf O O O Hf Hf O O O Hf O O O O Hf O Hf O O Hf Hf O Hf Hf Hf Hf O O O O O Hf O Hf O O O O O Hf O O O Hf Lu Lu O Lu Lu Lu O O Ca O O Ca O Lu O O O O O", "tags": "1010111100011110001000011011000000011001111000111010100111000110000100011122122211121221221112212221211211121222212111221211212111222211212111221111111111111111111", "positions_angstrom": [[0.236, 7.894, 13.204], [3.743, 7.962, 6.287], [10.441, 9.486, 12.695], [6.683, 7.696, 8.182], [9.167, 5.38, 12.886], [0.837, 10.321, 9.405], [6.245, 9.404, 12.16], [2.72, 5.635, 9.34], [7.82, 4.75, 7.34], [2.595, 2.684, 7.617], [5.491, 1.182, 6.454], [-0.083, 2.271, 13.609], [5.114, 5.354, 12.655], [5.486, 0.098, 12.975], [6.043, 9.729, 10.557], [7.615, 5.301, 8.859], [2.109, 6.927, 8.597], [10.08, 1.79, 8.453], [6.259, 6.683, 10.614], [6.416, 6.373, 9.067], [4.412, 10.348, 8.416], [3.906, 3.559, 7.936], [4.159, 0.345, 6.879], [7.8, 9.39, 12.55], [5.786, 7.914, 12.762], [9.396, 4.462, 7.177], [5.021, 2.718, 12.658], [4.34, 1.089, 10.749], [6.806, 7.455, 6.57], [1.114, 6.364, 7.465], [6.284, 1.548, 8.95], [2.072, 2.208, 9.053], [2.573, 7.153, 5.435], [4.028, 4.717, 9.057], [5.128, 5.672, 8.404], [2.784, 4.03, 12.777], [10.493, 8.903, 9.405], [6.64, 1.864, 7.384], [7.368, 5.939, 6.315], [1.791, 7.633, 13.322], [9.847, 2.417, 12.116], [10.025, 6.663, 12.336], [9.136, 9.989, 11.871], [9.496, 8.738, 6.642], [3.752, 9.564, 5.987], [1.523, 3.654, 6.943], [4.417, 1.21, 12.362], [0.739, 1.446, 9.522], [4.41, 4.106, 10.499], [0.493, 5.216, 5.247], [7.605, 5.928, 12.826], [6.892, 3.44, 7.107], [9.972, 8.03, 14.624], [9.544, 8.254, 8.204], [1.056, 6.641, 5.873], [1.204, 7.826, 9.614], [9.306, 9.224, 10.458], [0.457, 2.133, 10.957], [3.296, 7.754, 7.852], [2.926, 1.389, 6.726], [8.011, 1.134, 6.987], [9.249, 3.962, 12.028], [4.223, 4.079, 12.117], [10.473, 7.84, 5.69], [5.292, 7.533, 5.955], [9.605, 1.288, 6.959], [10.063, 10.273, 6.577], [5.309, 0.414, 9.651], [0.107, 3.94, 6.239], [7.954, 8.522, 6.1], [10.096, 2.412, 5.851], [6.218, 6.423, 12.184], [3.04, 0.908, 13.092], [8.603, 8.964, 19.383], [1.981, 3.669, 21.539], [8.7, 0.168, 22.921], [7.021, 1.886, 17.844], [4.699, 7.174, 21.346], [3.454, 0.17, 22.93], [6.115, 1.92, 21.82], [8.224, 3.603, 17.595], [1.889, 9.121, 17.957], [1.754, 2.008, 17.796], [9.951, 3.673, 21.335], [4.386, 8.876, 15.286], [9.95, 0.171, 21.339], [4.75, 1.924, 23.297], [5.867, 8.913, 19.667], [4.7, 0.174, 21.343], [0.867, 5.42, 21.821], [5.604, 3.783, 17.717], [8.54, 5.314, 19.516], [3.273, 1.939, 19.402], [9.948, 7.172, 21.336], [1.98, 7.172, 21.541], [8.148, 7.083, 17.917], [9.998, 1.923, 23.295], [7.558, 8.921, 23.345], [7.557, 5.416, 23.35], [7.142, 8.952, 17.932], [6.114, 8.92, 21.823], [5.649, 7.243, 17.647], [8.511, 1.917, 19.456], [2.307, 1.921, 23.356], [9.678, 7.117, 19.255], [9.621, 0.225, 19.24], [3.356, 9.015, 19.413], [2.308, 8.921, 23.355], [0.621, 8.738, 19.588], [3.452, 7.171, 22.932], [7.229, 0.17, 21.529], [4.7, 3.678, 21.345], [1.98, 0.171, 21.542], [3.116, 0.306, 17.501], [0.867, 1.92, 21.824], [5.82, 1.919, 19.588], [7.034, 5.349, 18.074], [7.024, 5.501, 15.97], [9.999, 8.917, 23.295], [8.703, 7.167, 22.922], [9.624, 3.614, 19.24], [7.556, 1.918, 23.344], [4.436, 0.244, 19.237], [4.384, 7.235, 19.219], [0.866, 8.92, 21.824], [1.758, 5.436, 18.101], [7.23, 3.671, 21.53], [1.541, 9.001, 16.036], [0.497, 0.17, 17.807], [0.99, 1.873, 15.908], [7.226, 7.168, 21.537], [3.452, 3.67, 22.932], [9.998, 5.418, 23.292], [8.703, 3.668, 22.92], [0.588, 5.446, 19.722], [0.586, 1.994, 19.6], [4.749, 5.421, 23.307], [8.296, 0.254, 17.554], [2.306, 5.421, 23.352], [4.297, 3.7, 19.27], [6.429, 1.99, 15.903], [5.777, 5.468, 19.684], [4.751, 8.923, 23.301], [6.112, 5.418, 21.828], [4.699, 0.477, 15.72], [2.096, 2.463, 14.066], [0.139, 6.684, 17.443], [2.764, 7.548, 15.151], [5.157, 3.913, 15.607], [8.987, 6.768, 15.898], [8.869, 1.104, 11.854], [3.739, 2.36, 15.416], [9.62, 3.234, 15.676], [2.787, 7.194, 17.666], [0.382, 3.796, 17.637], [-0.127, -0.247, 15.501], [3.259, 5.485, 19.515], [5.79, 7.282, 15.431], [7.497, 8.481, 15.955], [9.519, 5.127, 14.453], [4.166, 5.846, 15.382], [5.723, 0.079, 17.642], [2.897, 3.781, 17.682]]}, "run_times": ["melt and quench of 2 cells with the learned potential PET-MAD, 64 runs (163 atoms): 2,431 to 6,362 s each on 4 vCPUs (AMD EPYC, Intel Xeon).", "r²SCAN relaxation, 128 runs (163 atoms): 152 to 1,458 s each on 16 vCPUs (AMD EPYC, Intel Xeon).", "HSE06 single point, 4 runs (163 atoms): 861 to 1,273 s each on 16 vCPUs (AMD EPYC, Intel Xeon)."]}